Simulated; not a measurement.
{"formula": "CuZnF4", "space_group": "Cmmm", "property": "lattice thermal conductivity", "of": {"temperature_K": 300}, "method": {"name": "harmonic phonons by finite displacements in r²SCAN", "program": "Our DFT code for the forces and phonopy 4.13 for the interpolation, with our own scripts for the force constants and sums", "known_error": "In our tests of r²SCAN, 11 of 136 crystals with a measured structure had an imaginary mode, and in 7 crystals whose lowest mode was at 20i to 73i cm⁻¹, VASP's lay within 9 cm⁻¹ of it."}, "notes": ["Its magnetic state has less symmetry than its space group, as has any distortion that comes with it, which can split modes, and where it makes two kinds of one named point, the softer is listed.", "Wavevectors q are in the reciprocal axes of the conventional cell.", "The remaining notes are on the crystal's structure and ground state.", "r²SCAN can choose the wrong magnetic order, or give one to a crystal that really has none."], "caution": "Some of these results are doubtful; see the notes after them.", "structure": {"cell": {"a": 6.562, "b": 6.396, "c": 3.232}, "sites": [["Cu", "2a", 0, 0, 0], ["Zn", "2c", 0.5, 0, 0.5], ["F", "4h", 0.2019, 0, 0.5], ["F", "4i", 0, 0.2958, 0]], "relaxed_in": "r²SCAN", "starting_structure": "a calculated one from the Open Quantum Materials Database"}, "values": {"conductivity_W_per_m_K": null}, "ground_state": {"method": "r²SCAN", "program": "our DFT code", "energy_above_hull_meV_per_atom": 24, "magnetic_order": "antiferromagnetic"}, "notes_on_the_results": {"notes": ["No conductivity was calculated, since the Boltzmann equation needs every phonon to be real.", "There are imaginary modes at 4 of the 10 wavevectors that were calculated. The lowest calculated mode is 154i cm⁻¹ at q = (1/2, 1/2, 0). It has 97% of its kinetic energy on F, and moves the atoms mostly along c. F moves furthest. So the crystal would distort at 0 K, unless zero-point motion prevents it. Heat can make such a structure stable, which harmonic phonons can't show.", "The remaining notes are on the crystal's structure and ground state.", "Without a U, the gap in r²SCAN of a compound with moments on an open d shell can be several times too narrow."]}, "run_times": {"this_property": ["Our DFT code, r²SCAN single point, 80 runs (spin-polarised): from 12 s (12 atoms, 400 k-points) to 2.9 min (48 atoms, 100 k-points) on 16 vCPUs, summing to 59 min.", "Our DFT code, PBEsol+U single point, 5 runs (12 atoms, spin-polarised): from 12 s (72 k-points) to 61 s (256 k-points) on 4 vCPUs (Intel Xeon), summing to 2.0 min.", "Our DFT code, PBEsol+U search for the lowest filling of the orbitals, 2 runs (12 atoms, 30 k-points, spin-polarised, light settings): 13 to 38 s each on 4 vCPUs (Intel Xeon).", "Our DFT code, PBEsol+U relaxation (12 atoms, 72 k-points, spin-polarised, 5 steps): 6 s on 16 vCPUs (AMD EPYC).", "Our DFT code, PBEsol+U single point with band energies, 3 runs (12 atoms, 256 k-points, spin-polarised): from 9 s (bands at 63 k-points) to 24 s (bands at 146 k-points) on 16 vCPUs, summing to 45 s.", "Our DFT code, PBEsol+U DFPT permittivity and Born charges with their ground state (12 atoms, 120 k-points, further k-points of its own for the field's response, spin-polarised): 45 s on 16 vCPUs (Intel Xeon).", "phonopy, phonon spectrum and thermal properties from given force constants (6 atoms): 3 s on 4 vCPUs (AMD EPYC).", "phonopy, phonon density of states from given force constants (6 atoms): 2 s on 4 vCPUs (AMD EPYC).", "Together these used 16 vCPU-hours."]}}